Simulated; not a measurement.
{"formula": "NaIn(SeO3)2", "space_group": "Pnma", "property": "spin–orbit splittings at the band edges", "method": {"name": "r²SCAN with spin–orbit coupling", "program": "dft", "known_error": "In our tests on 11 semiconductors with no atom heavier than tellurium, r²SCAN's split-off energies were typically 5% under the measured ones (in Carrier and Wei, arXiv:cond-mat/0403409), while its gaps are usually too narrow, and its spin splittings have had only one test against measurement (Sakano et al., arXiv:1205.3005)."}, "notes": ["The bands, and so the gap, were made self-consistent with spin–orbit coupling, with no atom moved.", "The crystal has an inversion, which with time reversal keeps every level twofold, so no band's spins are split.", "Coordinates of k are in the reciprocal axes of the conventional cell.", "The remaining notes are on the crystal's structure and ground state.", "The gap in r²SCAN is typically 20 to 30% too narrow, by our tests."], "structure": {"cell": {"a": 12.835, "b": 5.496, "c": 8.246}, "sites": [["Na", "4c", 0.107, 0.25, 0.0146], ["In", "4c", 0.4015, 0.25, 0.1923], ["Se", "4c", 0.2116, 0.25, 0.4895], ["Se", "4c", 0.4309, 0.25, 0.7841], ["O", "4c", 0.3394, 0.25, 0.4348], ["O", "4c", 0.487, 0.25, 0.9704], ["O", "8d", 0.0056, 0.5131, 0.1941], ["O", "8d", 0.2167, 0.0072, 0.618]], "relaxed_in": "r²SCAN", "starting_structure": "a calculated one from the Materials Cloud three-dimensional crystals database, as copied in the data set Massive Atomic Diversity"}, "values": {"r²SCAN_gap_without_the_coupling_eV": 4.03, "r²SCAN_gap_with_the_coupling_eV": 4.03, "valence_top_at": "near k = (0, 0, 0.17)", "conduction_bottom_at": "Γ", "valence_spin_splitting_meV": 0, "valence_spin_splitting_coefficient_α_eV_Å": 0, "conduction_spin_splitting_meV": 0, "conduction_spin_splitting_coefficient_α_eV_Å": 0}, "ground_state": {"method": "r²SCAN", "program": "dft", "energy_above_hull_meV_per_atom": 0, "magnetic_order": "none"}, "notes_on_the_results": {"notes": ["Without the coupling, neither edge is a threefold level that lies clear of the other bands, so no split-off energy is given."]}, "run_times": {"this_property": ["r²SCAN+SOC single point with band energies (40 atoms, 24 k-points, with a search for the band edges over many further k-points): 34 s on 16 vCPUs (AMD EPYC)."]}}